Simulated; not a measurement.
{"formula": "FeCoGa2", "space_group": "I4/mmm", "property": "plasma frequency and Fermi velocity", "method": {"name": "r²SCAN", "program": "The DFT code and BoltzTraP2 26.3.1", "known_error": "In our tests on 28 metals, its plasma frequencies missed the measured ones by 13% in the median and were mostly too high, most of all in the magnets Fe and FeSn, at 1.7 and 2.6 times the measured."}, "notes": ["BoltzTraP2 interpolated the bands from 196 irreducible k-points. The sums over the Fermi surface are at 300 K, without spin–orbit coupling. The plasma frequency is Drude's, unscreened. All electrons are taken to have one mean free path λ, which isn't calculated. Correlations that make electrons heavier are left out.", "These are the figures of the magnetic order that is given, and can change much with that order.", "The remaining notes are on the crystal's structure and ground state.", "r²SCAN puts the magnetic metals Cr, Fe and Co too low in energy beside many of their compounds, so one that has been made can seem unstable, most of all where that element is among its competing phases.", "r²SCAN can give a metal moments that are too large, or that the real one lacks, and can choose the wrong order."], "caution": "The crystal's structure or ground state is in some doubt; see the notes after the results.", "structure": {"cell": {"a": 3.906, "c": 6.382}, "sites": [["Fe", "2a", 0, 0, 0], ["Co", "2b", 0, 0, 0.5], ["Ga", "4d", 0, 0.5, 0.25]], "relaxed_in": "r²SCAN", "starting_structure": "a calculated one from the Alexandria database"}, "values": {"plasma_frequency_eV": 2.96, "rms_fermi_velocity_1e5_m_per_s": 3.67, "resistivity_times_mean_free_path_1e-16_ohm_m2": 22.4, "lowest_plasma_frequency_eV": 2.9, "highest_plasma_frequency_eV": 2.99, "resistivity_times_mean_free_path_along_best_axis_1e-16_ohm_m2": 20.4, "resistivity_times_mean_free_path_along_worst_axis_1e-16_ohm_m2": 27.7}, "ground_state": {"method": "r²SCAN", "program": "dft", "energy_above_hull_meV_per_atom": 103, "magnetic_order": "antiferromagnetic"}, "notes_on_the_results": {"notes": ["The plasma frequency is 2.99 eV in the ab plane and 2.90 along c, with a root mean square of 2.96. On their own k-mesh, these sums have 0.30 states per eV and atom at the Fermi level.", "The resistivity times λ is 20.4 × 10⁻¹⁶ Ω m² in the ab plane and 27.7 along c, with a harmonic mean of 22.4.", "The remaining notes are on the crystal's structure and ground state.", "The crystal's relaxation began in space group Fm-3m with 4 atoms in the primitive cell, and didn't keep that symmetry.", "Another structure of this formula, one from the Materials Project in space group P4/mmm, lies 11 meV per atom below the crystal.", "Against the structure on which the magnetic orders were first compared, the lowest one's relaxation strains the crystal by up to 10.0%."]}, "run_times": {"this_property": ["r²SCAN single point with band energies, 3 runs (8 atoms, 968 k-points, spin-polarised): from 9 s (bands at 84 k-points) to 15 s (bands at 320 k-points) on 16 vCPUs (AMD EPYC), summing to 38 s.", "BoltzTraP2, band interpolation and Boltzmann transport, 2 runs (8 atoms, 12 bands): 5 s (84 irreducible k-points) and 6 s (196 irreducible k-points) on 4 vCPUs (AMD EPYC).", "Together these used 11 vCPU-minutes."]}}